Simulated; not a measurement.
{"formula": "In2AsP", "space_group": "R3m", "property": "point defect", "of": {"defect": "interstitial P"}, "method": {"name": "HSE06 supercell at one k-point, with the atoms held where r²SCAN+rVV10 left them after a search in PBEsol, and corrected for its size", "program": "VASP 6.6.1, with our DFT code for the band gap and the permittivities, and pydefect 0.10.1 for the correction", "known_error": "This sort of defect wasn't checked systematically, but donors' levels deeper than 0.1 eV were 0.3 eV from measured ones on average, and anion vacancies' 0.5 eV."}, "notes": ["Each charge's spin was chosen in PBEsol, at a k-point that splits degenerate levels, so a higher one may be the true one. Only its likeliest places were calculated, so a lower one may have been missed. Only the nearest neighbours are listed, so longer bonds may be left out."], "caution": "Some of these results are doubtful; see the notes after them.", "values": {"host_band_gap_eV": 0.83, "stable_charges": [2, 1, 0], "transition_levels": [{"charges": "+2/+1", "above_valence_band_eV": 0.08, "below_conduction_band_eV": 0.75}, {"charges": "+1/0", "above_valence_band_eV": 0.32, "below_conduction_band_eV": 0.51}]}, "structure": {"cell": {"a": 4.23, "c": 20.728}, "sites": [["In", "3a", 0, 0, 0], ["In", "3a", 0, 0, 0.4955], ["As", "3a", 0, 0, 0.6224], ["P", "3a", 0, 0, 0.1231]], "relaxed_in": "r²SCAN+rVV10", "starting_structure": "a calculated one from the Alexandria database"}, "ground_state": {"method": "r²SCAN+rVV10", "program": "our DFT code", "energy_above_hull_meV_per_atom": 6, "magnetic_order": "none"}, "notes_on_the_results": {"notes": ["Charges from +3 to −3 were calculated, in a supercell of 48 atoms whose images lie 11.2 Å apart. There, at one mean-value k-point, away from Γ, VASP relaxed 24 defect structures with PBEsol, and then, with r²SCAN+rVV10, the best at each charge that the defect held. A relaxation stops, often at its first step in the second functional, once it is predicted to gain under 4 meV more in the first or 8 meV in the second, and that gain is counted. One that runs out of steps may have up to 50 meV left. The size correction (after Kumagai and Oba) uses a static permittivity of 13.9 to 14.0 by axis. Across a direct gap of only 0.54 eV that permittivity may be too large, and so the correction too small.", "VASP then ran HSE06 on five of the defect's structures and on the perfect cell, with the atoms held. Those are the states that were stable in r²SCAN or might become so, and the hybrid hasn't tested any other charge. The valence-band top is the perfect cell's highest level, moved by r²SCAN's step from its k-point to the true top, and the gap of 0.8 eV is HSE06's by our DFT code.", "As the Fermi level rises through the gap, the defect's charge goes from +2 to +1, then 0. (+2/+1) lies 0.08 eV above the valence-band top and 0.75 eV below the conduction-band bottom. (+1/0) lies 0.32 eV above the valence-band top and 0.51 eV below the conduction-band bottom. No negative state was found to be stable in the gap (though the crossing (0/−1) lies only 0.43 eV inside the conduction band).", "Counting from the valence-band top, the study from r²SCAN+rVV10's energies, in the same gap, has (+2/+1) at 0.06 eV; (+1/0) at 0.24 eV.", "At a charge of 0, with one unpaired electron and 63% of the atoms' spin on one P, it has 1 P at 2.14 Å and 1 In at 2.45 Å, and one P atom has moved 0.9 Å away from it. At a charge of +1, it has 1 P at 2.20 Å, 2 As at 2.47 to 2.79 Å and 1 In at 2.60 Å. At a charge of +2, with one unpaired electron and 32% of the atoms' spin on one P, it has 1 P at 2.27 Å and 2 As at 2.41 to 2.47 Å.", "That near the valence-band top, and at so high a charge, (+2/+1) may not lie in the gap at all, given the error of the correction for the cell's size.", "Another form of this crystal is 4 meV per atom lower, so this one may be unstable to a distortion that this supercell can't hold.", "The remaining notes are on the crystal's structure and ground state.", "At its size, the gap in r²SCAN+rVV10 is typically 20 to 40% too narrow, by our tests, and can be under half the real one."]}, "run_times": {"this_property": ["Our DFT code, r²SCAN single point, 2 runs (4 atoms): 6 s (108 k-points) and 7 s (392 k-points) on 4 vCPUs (AMD EPYC).", "Our DFT code, r²SCAN single point with band energies, 5 runs (4 atoms): from 6 s (242 k-points, bands at 19 k-points) to 13 s (242 k-points, bands at 150 k-points) on 4 vCPUs (AMD EPYC), summing to 38 s.", "Our DFT code, HSE06 single point with band energies (4 atoms, 196 k-points, bands at 2 k-points): 26 s on 16 vCPUs (AMD EPYC).", "Our DFT code, r²SCAN DFPT Γ-point phonons, permittivity and Born charges with their ground state (4 atoms, 392 k-points, further k-points of its own for the field's response): 47 s on 16 vCPUs (AMD EPYC).", "pydefect, finite-size charge corrections, 32 runs: 2 to 3 s each on 4 vCPUs (AMD EPYC), summing to 73 s.", "Its runs, timed or not, include those on the perfect crystal, and the semilocal search for the defect's structures."]}}